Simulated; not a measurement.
{"formula": "Cu2P3O9", "space_group": "Cmcm", "property": "magnetic moments under pressure", "method": {"name": "r²SCAN, from cells of slightly less and more volume with the shape and atoms relaxed, at 0 K", "program": "dft", "known_error": "In our tests of r²SCAN on three strongly magnetic metals, the net moment's fall with pressure was within 12% of the measured one in two of them, but three times too small in YFe₂, and in 29 crystals whose d ln m/d ln V was 1 or more, another meta-GGA found no magnetic order in half, and typically differed by a factor of two in the rest."}, "notes": ["The remaining notes are on the crystal's structure and ground state.", "r²SCAN binds monovalent Cu in oxides too weakly against divalent Cu and the metal, by about 0.1 eV for each Cu atom in our test against measurement. So it makes Cu₂O unstable against CuO and Cu, though the real one is stable.", "Without a U, r²SCAN can turn an insulating oxide or halide with moments into a metal.", "r²SCAN can give a metal moments that are too large, or that the real one lacks, and can choose the wrong order."], "caution": "Some of these results are doubtful; see the notes after them.", "structure": {"cell": {"a": 10.405, "b": 7.04, "c": 9.443}, "sites": [["Cu", "8e", 0.16, 0, 0], ["P", "4c", 0, 0.213, 0.25], ["P", "8g", 0.1417, 0.5773, 0.25], ["O", "4c", 0, 0.6645, 0.25], ["O", "8f", 0, 0.0984, 0.1148], ["O", "8g", 0.1174, 0.3528, 0.25], ["O", "16h", 0.2043, 0.3704, 0.6138]], "relaxed_in": "r²SCAN", "starting_structure": "a calculated one from the Alexandria database"}, "values": {"log_moment_slope_with_log_volume": 0.11, "hydrostatic_bulk_modulus_GPa": 38.7}, "ground_state": {"method": "r²SCAN", "program": "dft", "energy_above_hull_meV_per_atom": 60, "magnetic_order": "ferromagnetic", "kind_of_order_is_decided_in_this_method": false}, "notes_on_the_results": {"notes": ["With 2% less and more volume (steps of 0.02 in ln V), and the shape and atoms relaxed, in the same magnetic order, the pressure changes by +0.87 and −0.67 GPa, which is a bulk modulus of 38.7 GPa. Each 1% of volume changes a by −0.03%, b by 0.71% and c by 0.32%.", "The integral of the spin density's size, which is 0.08 μB per atom, changes by −0.22% when squeezed and by +0.21% when stretched, so d ln m/d ln V is 0.11. The net moment doesn't change.", "Its elastic constants didn't settle whether the structure is mechanically stable, and these results are for it with its symmetry kept.", "The remaining notes are on the crystal's structure and ground state.", "The crystal's relaxation began in space group P6_3/mcm with 28 atoms in the primitive cell, and didn't keep that symmetry.", "The magnetic order is undecided, since the lowest states are too close to rank with confidence.", "The ground state's Fermi level lies about 0.3 eV above a gap of about 0.7 eV, with 2 electrons between them for every 28 atoms, and about 0.4 eV below a gap of about 1.8 eV, with 2 holes between them for every 28 atoms."]}, "run_times": {"this_property": ["r²SCAN relaxation in a fixed cell, 6 runs (56 atoms, 144 k-points, spin-polarised): from 2.5 min to 6.8 min (both of those: 6 steps) on 16 vCPUs, summing to 26 min."]}}